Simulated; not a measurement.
{"formula": "C12H9ClN2O2Ru", "space_group": "P-1", "property": "Bader charges", "method": {"name": "r²SCAN+rVV10, with Bader's analysis of the density", "program": "our DFT code", "known_error": "In our tests on over 100 crystals, our DFT code's and VASP's mean charges of an element differed by 0.01 e in the median, and by about 0.3 e at most, in perchlorates, where our DFT code's match a calculation with all the electrons."}, "notes": ["Sites are numbered by element in the order of the structure's list, and are given only where an element's atoms differ by 0.05 e or more.", "A Bader charge is not an oxidation state: in a salt it's usually smaller, and in an alloy it also counts how the atoms share the space.", "Our own script averages the atoms' charges, and gives any maximum of the density on a bond between two like atoms of a non-metal or metalloid to those atoms.", "The remaining notes are on the crystal's structure and ground state.", "In a crystal of molecules, the gap in r²SCAN+rVV10 was typically 35 to 45% narrower than by G₀W₀ in our tests."], "values": {"mean_charges_e": {"N": -1.3, "H": 0.07, "Ru": 1.05, "C": 0.33, "O": -1.21, "Cl": -0.69}, "charges_of_unlike_sites_e": {"H1": 0.1, "H2": 0.11, "H3": -0.17, "H4": 0.13, "H5": 0.08, "H6": 0.1, "H7": 0.07, "H8": 0.1, "H9": 0.12, "C1": 0.0, "C2": 0.99, "C3": 0.51, "C4": -0.01, "C5": 0.54, "C6": 0.51, "C7": 0.98, "C8": -0.01, "C9": 0.0, "C10": -0.01, "C11": 0.0, "C12": 0.51}, "mean_basin_volumes_Å3": {"N": 11.6, "H": 6.5, "Ru": 14.0, "C": 10.1, "O": 20.2, "Cl": 34.2}}, "structure": {"cell": {"a": 6.268, "b": 7.969, "c": 12.256, "alpha": 87.11, "beta": 82.21, "gamma": 78.3}, "sites": [["N", "2i", 0.0298, 0.0739, 0.1916], ["N", "2i", 0.3484, 0.9717, 0.7004], ["H", "2i", 0.0857, 0.5429, 0.6862], ["H", "2i", 0.1684, 0.0782, 0.4623], ["H", "2i", 0.251, 0.0315, 0.9073], ["H", "2i", 0.2597, 0.4846, 0.2042], ["H", "2i", 0.3088, -0.022, 0.0868], ["H", "2i", 0.2657, 0.3572, 0.4934], ["H", "2i", 0.3808, 0.5792, 0.6024], ["H", "2i", 0.4664, 0.2402, 0.0853], ["H", "2i", 0.4194, 0.8745, 0.3351], ["Ru", "2i", 0.1271, 0.1374, 0.8134], ["C", "2i", -0.0008, 0.3535, 0.2608], ["C", "2i", 0.0685, 0.7467, 0.0751], ["C", "2i", 0.0828, 0.7947, 0.7448], ["C", "2i", 0.1961, 0.3693, 0.1986], ["C", "2i", 0.2227, 0.088, 0.1341], ["C", "2i", 0.2914, 0.8209, 0.6838], ["C", "2i", 0.306, 0.2937, 0.8219], ["C", "2i", 0.3101, 0.2344, 0.1338], ["C", "2i", 0.3198, 0.1103, 0.4216], ["C", "2i", 0.3764, 0.2653, 0.4394], ["C", "2i", 0.4274, 0.7, 0.6138], ["C", "2i", 0.4611, 0.9957, 0.351], ["O", "2i", 0.1843, 0.68, 0.002], ["O", "2i", 0.4244, 0.3834, 0.8325], ["Cl", "2i", 0.0657, 0.7407, 0.3508]], "relaxed_in": "r²SCAN+rVV10", "starting_structure": "a measured one from the Crystallography Open Database"}, "ground_state": {"method": "r²SCAN+rVV10", "program": "our DFT code", "energy_above_hull_meV_per_atom": 224, "magnetic_order": "none"}, "notes_on_the_results": {"notes": ["The remaining notes are on the crystal's structure and ground state.", "Its volume ends 8% smaller than in the measured structure from which it began. The calculation leaves out thermal and zero-point expansion."]}, "run_times": {"this_property": ["Our DFT code, r²SCAN+rVV10 single point with Bader charges (54 atoms, 72 k-points): 41 s on 16 vCPUs (AMD EPYC)."]}}